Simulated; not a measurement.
{"material": "amorphous Ga₁O₁.₀₉N₀.₂₇ on Ge", "family": "amorphous insulators on silicon, germanium and other cubic channels", "design": {"channel": "Ge", "host": "Ga", "guest": null, "share": 0.4, "nitrogen": 0.2}, "what": "one periodic stack of amorphous Ga₁O₁.₀₉N₀.₂₇ and Ge(001), with two interfaces", "formula": "Ga67Ge88N21O85", "method": "A stack is periodic, with two abrupt interfaces on Ge(001), and has no native oxide, interlayer, hydrogen or fixed charge. The insulator has just enough extra anions to take the electrons of the faces' cut bonds. The insulator was melted and quenched between the faces by the learned potential PET-MAD, with every mass set to 25 u, under restraints that keep the channel whole, its back bonds free of anions, the anions apart and the film unpolarised. Then r²SCAN relaxed it for up to about eight steps at one k-point, with the channel's inner planes held, and lined up the two sides by the potentials at their atoms. The insulator's edges are medians over 6 cells of the glass alone, which PET-MAD quenched and r²SCAN relaxed. They are from PBE0 with 1/ε∞ of exact exchange, in one snapshot of PET-MAD's zero-point and 300 K vibrations. The channel's edges are HSE06's at r²SCAN's lattice, with the valence edge raised as spin–orbit coupling raises r²SCAN's. The code is our DFT code, but for the channel's lattice and spin–orbit shift and the glass's ε∞, which are VASP's.", "check_against_measurements": {"summary": "This method failed its check, against internal photoemission from one group on 12 channels and photoemission from seven groups on silicon. Between channels, a change in the insulator's conduction edge over the channel's valence edge was 0.68 eV off (root mean square), where 0.5 was allowed and predicting no change gives 0.70. A change of insulator was 0.69 eV off for electrons, against 0.64, and 0.87 for holes, against 0.92. Without silica, both were about twice as far off as predicting no change. Against internal photoemission, the conduction edges of insulators other than silica lay 0.5 eV too low on silicon, on average, and 0.5 eV too high on germanium. Barriers for holes were 0.7 eV too high on average, and Al₂O₃'s and HfO₂'s on silicon 0.9 to 2.3 eV too high. Nine of the alloy channels weren't compared, SiGe among them. The channel's gap, which the barrier for electrons subtracts, is unchecked, as are the density, the permittivity and the bonds.", "properties": {}}, "caveats": ["The potential feels no long-range field, and it sets where the ions near the interface end up, and so the interface's dipole. Melting eight pairs again in r²SCAN moved their mean barriers by up to 0.7 eV, and the standard errors leave that out.", "A stack has a gap if r²SCAN gives it over 0.3 eV at its one k-point. The others are averaged in, and the mean is unsound if they are the majority.", "By our own rule, a cell is partly crystallised if its cations' strongest Bragg peak is over half a perfect crystal's. Glassy ones have 0.15 to 0.4 of it, and some lie between.", "The hybrid's gaps of these glasses can miss those of real films by about 2 eV either way. Silica's is 9.9 eV against a measured 8.9 (Afanas'ev and Stesmans, 2000)."], "this_stack": {"electron_barrier_ev": 0.544, "hole_barrier_ev": 2.466, "r2scan_gap_at_one_k_point_ev": 0.8}, "mean_of_all_stacks": {"electron_barrier_ev": 0.213, "hole_barrier_ev": 2.801, "percent_with_a_gap": 60.0}, "partly_crystallised": false, "strongest_bragg_peak_of_the_cations": 0.126, "mean_atom_of_the_channel_faces": {"bonds_to_insulator_anions": 2.062, "bonds_to_insulator_cations": 0.062, "bonds_along_the_face": 0.0, "share_with_under_four_bonds": 0.0}, "largest_force_left_ev_angstrom": 0.171, "quench_ps": 14.7, "structure_from_learned_potential": {"lattice_angstrom": [[11.361, 0.0, 0.0], [0.0, 11.361, 0.0], [0.0, 0.0, 32.759]], "sites_fractional": [["Ge", 0.991, 0.9834, 0.4332], ["Ge", 0.2577, 0.2586, 0.4375], ["Ge", 0.9861, 0.501, 0.4387], ["Ge", 0.2113, 0.727, 0.4348], ["Ge", 0.5362, 0.0156, 0.4338], ["Ge", 0.7356, 0.2449, 0.4288], ["Ge", 0.4675, 0.4745, 0.4379], ["Ge", 0.7704, 0.777, 0.4281], ["Ge", 0.1176, 0.3726, 0.3947], ["Ge", 0.375, 0.1204, 0.3949], ["Ge", 0.1193, 0.8688, 0.388], ["Ge", 0.3676, 0.6236, 0.3947], ["Ge", 0.6116, 0.3801, 0.3903], ["Ge", 0.8805, 0.1269, 0.3905], ["Ge", 0.6298, 0.8804, 0.3858], ["Ge", 0.8723, 0.6218, 0.3902], ["Ge", 0.0016, 0.2523, 0.3478], ["Ge", 0.251, 0.9981, 0.3489], ["Ge", 0.9956, 0.745, 0.3457], ["Ge", 0.2458, 0.4983, 0.3494], ["Ge", 0.4952, 0.2455, 0.3479], ["Ge", 0.7556, 0.0057, 0.3454], ["Ge", 0.4958, 0.7476, 0.3489], ["Ge", 0.7449, 0.4991, 0.3478], ["Ge", 0.125, 0.125, 0.3035], ["Ge", 0.375, 0.375, 0.3035], ["Ge", 0.125, 0.625, 0.3035], ["Ge", 0.375, 0.875, 0.3035], ["Ge", 0.625, 0.125, 0.3035], ["Ge", 0.875, 0.375, 0.3035], ["Ge", 0.625, 0.625, 0.3035], ["Ge", 0.875, 0.875, 0.3035], ["Ge", 0.0, 0.0, 0.2601], ["Ge", 0.25, 0.25, 0.2601], ["Ge", 0.0, 0.5, 0.2601], ["Ge", 0.25, 0.75, 0.2601], ["Ge", 0.5, 0.0, 0.2601], ["Ge", 0.75, 0.25, 0.2601], ["Ge", 0.5, 0.5, 0.2601], ["Ge", 0.75, 0.75, 0.2601], ["Ge", 0.125, 0.375, 0.2168], ["Ge", 0.375, 0.125, 0.2168], ["Ge", 0.125, 0.875, 0.2168], ["Ge", 0.375, 0.625, 0.2168], ["Ge", 0.625, 0.375, 0.2168], ["Ge", 0.875, 0.125, 0.2168], ["Ge", 0.625, 0.875, 0.2168], ["Ge", 0.875, 0.625, 0.2168], ["Ge", 0.0, 0.25, 0.1734], ["Ge", 0.25, 0.0, 0.1734], ["Ge", 0.0, 0.75, 0.1734], ["Ge", 0.25, 0.5, 0.1734], ["Ge", 0.5, 0.25, 0.1734], ["Ge", 0.75, 0.0, 0.1734], ["Ge", 0.5, 0.75, 0.1734], ["Ge", 0.75, 0.5, 0.1734], ["Ge", 0.125, 0.125, 0.1301], ["Ge", 0.375, 0.375, 0.1301], ["Ge", 0.125, 0.625, 0.1301], ["Ge", 0.375, 0.875, 0.1301], ["Ge", 0.625, 0.125, 0.1301], ["Ge", 0.875, 0.375, 0.1301], ["Ge", 0.625, 0.625, 0.1301], ["Ge", 0.875, 0.875, 0.1301], ["Ge", 0.0004, 0.0046, 0.0855], ["Ge", 0.2514, 0.2513, 0.0856], ["Ge", 0.0129, 0.4924, 0.0844], ["Ge", 0.249, 0.7505, 0.0814], ["Ge", 0.5036, 0.9963, 0.0877], ["Ge", 0.7567, 0.2477, 0.0837], ["Ge", 0.4937, 0.5103, 0.0877], ["Ge", 0.7608, 0.7391, 0.0867], ["Ge", 0.1136, 0.3507, 0.0376], ["Ge", 0.3834, 0.1227, 0.0448], ["Ge", 0.1219, 0.8879, 0.0391], ["Ge", 0.3745, 0.6184, 0.0361], ["Ge", 0.6297, 0.3921, 0.0485], ["Ge", 0.8997, 0.1358, 0.0357], ["Ge", 0.6262, 0.862, 0.0486], ["Ge", 0.8975, 0.6255, 0.0398], ["Ge", 0.0306, 0.1778, 0.9691], ["Ge", 0.2541, 0.0162, 0.9972], ["Ge", 0.981, 0.7835, 0.9922], ["Ge", 0.2626, 0.4642, 0.9941], ["Ge", 0.489, 0.2832, 0.0076], ["Ge", 0.7609, 0.9817, 0.0093], ["Ge", 0.5352, 0.7255, 0.9976], ["Ge", 0.7519, 0.5115, 0.0012], ["N", 0.773, 0.9346, 0.8923], ["O", 0.6892, 0.2765, 0.6366], ["Ga", 0.4337, 0.5789, 0.6158], ["Ga", 0.3297, 0.6998, 0.8422], ["O", 0.7816, 0.4413, 0.9511], ["O", 0.3267, 0.0059, 0.5178], ["Ga", 0.1962, 0.555, 0.6693], ["O", 0.7141, 0.542, 0.5304], ["Ga", 0.9173, 0.9223, 0.5136], ["O", 0.9237, 0.7498, 0.6755], ["O", 0.6359, 0.6135, 0.7022], ["Ga", 0.0972, 0.923, 0.591], ["Ga", 0.8385, 0.0575, 0.5804], ["O", 0.4278, 0.8458, 0.71], ["O", 0.1019, 0.9737, 0.8107], ["Ga", 0.7814, 0.3439, 0.7439], ["Ga", 0.3509, 0.1417, 0.6443], ["O", 0.5357, 0.1644, 0.7407], ["O", 0.8557, 0.1066, 0.8423], ["N", 0.004, 0.7556, 0.8564], ["O", 0.3018, 0.4384, 0.6423], ["O", 0.3245, 0.0639, 0.6953], ["Ga", 0.6186, 0.7093, 0.8085], ["N", 0.5898, 0.1273, 0.8347], ["Ga", 0.7314, 0.2439, 0.8478], ["Ga", 0.8793, 0.5936, 0.7725], ["Ga", 0.8985, 0.0914, 0.7137], ["Ga", 0.0544, 0.4725, 0.5799], ["Ga", 0.7057, 0.85, 0.9358], ["Ga", 0.6433, 0.3935, 0.9249], ["O", 0.5505, 0.1441, 0.543], ["Ga", 0.8221, 0.8668, 0.7711], ["Ga", 0.0411, 0.584, 0.8509], ["O", 0.5303, 0.5064, 0.4839], ["O", 0.9399, 0.9354, 0.5719], ["O", 0.7975, 0.0431, 0.5236], ["Ga", 0.1372, 0.7367, 0.9008], ["Ga", 0.3755, 0.4165, 0.7863], ["Ga", 0.9544, 0.3462, 0.8226], ["O", 0.6444, 0.3855, 0.7157], ["Ga", 0.4527, 0.0912, 0.8686], ["Ga", 0.2704, 0.9641, 0.8094], ["Ga", 0.8092, 0.4074, 0.5232], ["O", 0.3778, 0.4266, 0.8548], ["O", 0.7823, 0.2046, 0.7141], ["O", 0.5374, 0.5126, 0.9171], ["Ga", 0.5829, 0.969, 0.6336], ["O", 0.7245, 0.5938, 0.7876], ["O", 0.5948, 0.278, 0.965], ["O", 0.297, 0.0809, 0.8504], ["N", 0.1821, 0.1762, 0.6483], ["O", 0.057, 0.1349, 0.7167], ["O", 0.5231, 0.6956, 0.7623], ["O", 0.6409, 0.3713, 0.869], ["Ga", 0.0886, 0.676, 0.5078], ["Ga", 0.2218, 0.2298, 0.8374], ["O", 0.9371, 0.7511, 0.5117], ["Ga", 0.0936, 0.1936, 0.6], ["O", 0.8777, 0.327, 0.8722], ["Ga", 0.9231, 0.4063, 0.9185], ["O", 0.8268, 0.6767, 0.5915], ["Ga", 0.6921, 0.1618, 0.5104], ["O", 0.9605, 0.3096, 0.6609], ["O", 0.9237, 0.4828, 0.4871], ["O", 0.5081, 0.9426, 0.8805], ["O", 0.4171, 0.4624, 0.7287], ["N", 0.727, 0.8374, 0.8182], ["O", 0.7406, 0.7067, 0.9022], ["N", 0.9557, 0.7541, 0.7649], ["O", 0.1508, 0.3362, 0.5777], ["O", 0.7021, 0.7257, 0.4728], ["Ga", 0.9591, 0.4658, 0.6793], ["O", 0.4678, 0.2442, 0.666], ["N", 0.0396, 0.0003, 0.4849], ["Ga", 0.5799, 0.7655, 0.7119], ["Ga", 0.9552, 0.679, 0.6249], ["Ga", 0.264, 0.4698, 0.8916], ["Ga", 0.5294, 0.5689, 0.5346], ["Ga", 0.8476, 0.324, 0.6181], ["O", 0.3649, 0.3393, 0.9761], ["N", 0.1881, 0.1364, 0.9671], ["O", 0.4011, 0.0114, 0.7785], ["O", 0.8724, 0.4782, 0.7293], ["Ga", 0.0746, 0.8096, 0.8063], ["O", 0.7739, 0.2866, 0.4793], ["N", 0.9968, 0.5026, 0.8021], ["O", 0.0133, 0.3234, 0.9544], ["O", 0.3742, 0.2185, 0.5893], ["N", 0.3103, 0.682, 0.6323], ["Ga", 0.3246, 0.857, 0.6252], ["O", 0.0629, 0.7721, 0.9479], ["O", 0.7205, 0.8492, 0.7271], ["Ga", 0.1711, 0.0695, 0.509], ["O", 0.1411, 0.0691, 0.5657], ["Ga", 0.3312, 0.8359, 0.5179], ["O", 0.5578, 0.6424, 0.5857], ["Ga", 0.5801, 0.6636, 0.9043], ["N", 0.2028, 0.6096, 0.8675], ["O", 0.5868, 0.0402, 0.6837], ["O", 0.69, 0.0591, 0.6029], ["O", 0.8866, 0.9916, 0.6709], ["O", 0.2454, 0.5195, 0.9452], ["O", 0.5275, 0.4779, 0.6459], ["N", 0.5062, 0.6612, 0.8502], ["Ga", 0.4238, 0.3933, 0.6792], ["Ga", 0.1226, 0.4725, 0.7628], ["O", 0.3627, 0.3662, 0.452], ["O", 0.1802, 0.9293, 0.6403], ["O", 0.4417, 0.1544, 0.9206], ["O", 0.6565, 0.0075, 0.9672], ["O", 0.2895, 0.8135, 0.8883], ["O", 0.0661, 0.7653, 0.5981], ["N", 0.1204, 0.4295, 0.7081], ["Ga", 0.9874, 0.0934, 0.8063], ["Ga", 0.2023, 0.6792, 0.5866], ["Ga", 0.6215, 0.2054, 0.692], ["Ga", 0.2948, 0.2267, 0.9366], ["Ga", 0.2864, 0.7901, 0.7379], ["O", 0.723, 0.181, 0.906], ["O", 0.2038, 0.2091, 0.4839], ["Ga", 0.8035, 0.6778, 0.532], ["O", 0.4076, 0.4852, 0.5673], ["O", 0.0938, 0.6164, 0.4511], ["N", 0.0744, 0.2362, 0.8114], ["Ga", 0.6627, 0.9717, 0.8481], ["Ga", 0.6782, 0.7405, 0.6], ["O", 0.9072, 0.4101, 0.5708], ["O", 0.2601, 0.8328, 0.5696], ["Ga", 0.1649, 0.0302, 0.6871], ["O", 0.8147, 0.4786, 0.6458], ["O", 0.6997, 0.8082, 0.5468], ["N", 0.256, 0.7954, 0.7975], ["N", 0.143, 0.5755, 0.5478], ["Ga", 0.4797, 0.1584, 0.7911], ["O", 0.3473, 0.2576, 0.798], ["O", 0.6533, 0.6243, 0.9858], ["Ga", 0.6737, 0.4857, 0.6695], ["O", 0.1536, 0.8951, 0.7226], ["O", 0.6356, 0.1331, 0.4528], ["O", 0.9277, 0.1833, 0.5965], ["O", 0.3517, 0.9348, 0.9671], ["Ga", 0.5964, 0.8141, 0.5034], ["O", 0.2262, 0.2996, 0.8917], ["Ga", 0.0437, 0.7735, 0.7146], ["O", 0.2516, 0.5135, 0.7894], ["Ga", 0.7958, 0.8628, 0.6762], ["Ga", 0.8394, 0.7956, 0.866], ["O", 0.8617, 0.8946, 0.4489], ["O", 0.9676, 0.0766, 0.9354], ["O", 0.4618, 0.7335, 0.5171], ["O", 0.7255, 0.2798, 0.5521], ["O", 0.8335, 0.86, 0.9786], ["Ga", 0.4098, 0.0761, 0.5605], ["N", 0.0511, 0.5459, 0.6362], ["N", 0.653, 0.8226, 0.6481], ["N", 0.5413, 0.7832, 0.9438], ["Ga", 0.6251, 0.2119, 0.5901], ["Ga", 0.4104, 0.8698, 0.9209], ["Ga", 0.1048, 0.2719, 0.6874], ["O", 0.99, 0.5372, 0.9007], ["O", 0.1808, 0.6723, 0.7129], ["Ga", 0.3089, 0.368, 0.5869], ["Ga", 0.5702, 0.5325, 0.7483], ["N", 0.2103, 0.7791, 0.4859], ["N", 0.4247, 0.993, 0.6133], ["O", 0.8063, 0.3072, 0.7972], ["Ga", 0.6015, 0.1344, 0.9388], ["O", 0.8933, 0.0162, 0.7652], ["Ga", 0.4577, 0.0184, 0.7218], ["Ga", 0.8526, 0.0777, 0.8985], ["O", 0.5247, 0.94, 0.48], ["O", 0.5346, 0.4457, 0.7955], ["Ga", 0.5264, 0.4828, 0.8525]]}, "structure_after_r2scan": {"lattice_angstrom": [[11.361, 0.0, 0.0], [0.0, 11.361, 0.0], [0.0, 0.0, 32.759]], "sites_fractional": [["Ge", 0.9884, 0.9811, 0.432], ["Ge", 0.2602, 0.2592, 0.4377], ["Ge", 0.9935, 0.4937, 0.437], ["Ge", 0.2093, 0.7232, 0.4339], ["Ge", 0.5336, 0.0114, 0.4341], ["Ge", 0.7328, 0.2399, 0.4297], ["Ge", 0.466, 0.4753, 0.4382], ["Ge", 0.7676, 0.775, 0.4277], ["Ge", 0.1217, 0.3686, 0.3935], ["Ge", 0.3743, 0.1187, 0.3957], ["Ge", 0.1174, 0.8661, 0.3878], ["Ge", 0.3668, 0.6223, 0.3945], ["Ge", 0.612, 0.3792, 0.3919], ["Ge", 0.8791, 0.1262, 0.3907], ["Ge", 0.6291, 0.8798, 0.3856], ["Ge", 0.8716, 0.6181, 0.3915], ["Ge", 0.0011, 0.2511, 0.347], ["Ge", 0.2502, 0.997, 0.3484], ["Ge", 0.9935, 0.7424, 0.3455], ["Ge", 0.2462, 0.4977, 0.3485], ["Ge", 0.4953, 0.2447, 0.3482], ["Ge", 0.7546, 0.005, 0.345], ["Ge", 0.4951, 0.7471, 0.3482], ["Ge", 0.7443, 0.4979, 0.3476], ["Ge", 0.125, 0.125, 0.3035], ["Ge", 0.375, 0.375, 0.3035], ["Ge", 0.125, 0.625, 0.3035], ["Ge", 0.375, 0.875, 0.3035], ["Ge", 0.625, 0.125, 0.3035], ["Ge", 0.875, 0.375, 0.3035], ["Ge", 0.625, 0.625, 0.3035], ["Ge", 0.875, 0.875, 0.3035], ["Ge", 0.0, 0.0, 0.2601], ["Ge", 0.25, 0.25, 0.2601], ["Ge", 0.0, 0.5, 0.2601], ["Ge", 0.25, 0.75, 0.2601], ["Ge", 0.5, 0.0, 0.2601], ["Ge", 0.75, 0.25, 0.2601], ["Ge", 0.5, 0.5, 0.2601], ["Ge", 0.75, 0.75, 0.2601], ["Ge", 0.125, 0.375, 0.2168], ["Ge", 0.375, 0.125, 0.2168], ["Ge", 0.125, 0.875, 0.2168], ["Ge", 0.375, 0.625, 0.2168], ["Ge", 0.625, 0.375, 0.2168], ["Ge", 0.875, 0.125, 0.2168], ["Ge", 0.625, 0.875, 0.2168], ["Ge", 0.875, 0.625, 0.2168], ["Ge", 0.0, 0.25, 0.1734], ["Ge", 0.25, 0.0, 0.1734], ["Ge", 0.0, 0.75, 0.1734], ["Ge", 0.25, 0.5, 0.1734], ["Ge", 0.5, 0.25, 0.1734], ["Ge", 0.75, 0.0, 0.1734], ["Ge", 0.5, 0.75, 0.1734], ["Ge", 0.75, 0.5, 0.1734], ["Ge", 0.125, 0.125, 0.1301], ["Ge", 0.375, 0.375, 0.1301], ["Ge", 0.125, 0.625, 0.1301], ["Ge", 0.375, 0.875, 0.1301], ["Ge", 0.625, 0.125, 0.1301], ["Ge", 0.875, 0.375, 0.1301], ["Ge", 0.625, 0.625, 0.1301], ["Ge", 0.875, 0.875, 0.1301], ["Ge", 0.9981, 0.0045, 0.0861], ["Ge", 0.25, 0.2528, 0.0861], ["Ge", 0.0132, 0.4924, 0.0852], ["Ge", 0.2479, 0.7492, 0.0819], ["Ge", 0.5015, 0.9976, 0.0882], ["Ge", 0.7538, 0.2491, 0.0841], ["Ge", 0.4924, 0.5104, 0.088], ["Ge", 0.7582, 0.7405, 0.0869], ["Ge", 0.1057, 0.3446, 0.0391], ["Ge", 0.3766, 0.1194, 0.045], ["Ge", 0.1177, 0.8853, 0.0399], ["Ge", 0.3698, 0.6146, 0.0357], ["Ge", 0.6217, 0.3882, 0.0478], ["Ge", 0.8936, 0.1342, 0.0365], ["Ge", 0.6203, 0.862, 0.0489], ["Ge", 0.893, 0.6213, 0.0409], ["Ge", 0.0192, 0.1766, 0.9717], ["Ge", 0.2454, 0.015, 0.9977], ["Ge", 0.9737, 0.781, 0.9939], ["Ge", 0.2515, 0.4573, 0.9964], ["Ge", 0.4772, 0.2797, 0.0076], ["Ge", 0.7553, 0.9799, 0.0099], ["Ge", 0.531, 0.7247, 0.9995], ["Ge", 0.7435, 0.5117, 0.0031], ["N", 0.7658, 0.9294, 0.8933], ["O", 0.6742, 0.2601, 0.6385], ["Ga", 0.4291, 0.5798, 0.6168], ["Ga", 0.3193, 0.6982, 0.8456], ["O", 0.769, 0.4376, 0.9534], ["O", 0.319, 0.0078, 0.517], ["Ga", 0.1726, 0.5183, 0.6798], ["O", 0.7344, 0.5326, 0.5248], ["Ga", 0.9147, 0.9153, 0.5109], ["O", 0.9074, 0.7352, 0.6788], ["O", 0.6285, 0.6081, 0.7039], ["Ga", 0.092, 0.914, 0.5895], ["Ga", 0.8331, 0.043, 0.5793], ["O", 0.4162, 0.8335, 0.7114], ["O", 0.0916, 0.9675, 0.8087], ["Ga", 0.7608, 0.3298, 0.7464], ["Ga", 0.3382, 0.1325, 0.6434], ["O", 0.5294, 0.148, 0.7393], ["O", 0.8621, 0.1018, 0.8433], ["N", 0.9952, 0.7467, 0.8575], ["O", 0.2817, 0.4336, 0.6435], ["O", 0.313, 0.054, 0.6953], ["Ga", 0.6072, 0.706, 0.8122], ["N", 0.5786, 0.1182, 0.8363], ["Ga", 0.7034, 0.2417, 0.8511], ["Ga", 0.8726, 0.5812, 0.7744], ["Ga", 0.8814, 0.0789, 0.7128], ["Ga", 0.0451, 0.4675, 0.5834], ["Ga", 0.6997, 0.8451, 0.9374], ["Ga", 0.6252, 0.3953, 0.9281], ["O", 0.5444, 0.1446, 0.5423], ["Ga", 0.8096, 0.8567, 0.7716], ["Ga", 0.0299, 0.5727, 0.8518], ["O", 0.5217, 0.5183, 0.4851], ["O", 0.9372, 0.9231, 0.5696], ["O", 0.791, 0.0326, 0.523], ["Ga", 0.1246, 0.7268, 0.9019], ["Ga", 0.3614, 0.3904, 0.7763], ["Ga", 0.9256, 0.3333, 0.8275], ["O", 0.6246, 0.3874, 0.7213], ["Ga", 0.4348, 0.0852, 0.8686], ["Ga", 0.2595, 0.9602, 0.8088], ["Ga", 0.8206, 0.399, 0.5216], ["O", 0.38, 0.4018, 0.8716], ["O", 0.7651, 0.1941, 0.7157], ["O", 0.5292, 0.5191, 0.9324], ["Ga", 0.5751, 0.9556, 0.6311], ["O", 0.7148, 0.5855, 0.7906], ["O", 0.5819, 0.2706, 0.965], ["O", 0.2826, 0.0801, 0.8485], ["N", 0.1703, 0.1682, 0.6483], ["O", 0.0417, 0.1164, 0.7159], ["O", 0.5175, 0.689, 0.765], ["O", 0.6252, 0.378, 0.8717], ["Ga", 0.0892, 0.6673, 0.5079], ["Ga", 0.2169, 0.2508, 0.8332], ["O", 0.9378, 0.7442, 0.511], ["Ga", 0.0836, 0.1848, 0.5993], ["O", 0.8575, 0.3174, 0.8772], ["Ga", 0.9094, 0.4033, 0.9215], ["O", 0.8245, 0.6673, 0.5926], ["Ga", 0.6901, 0.1563, 0.5113], ["O", 0.9393, 0.2933, 0.6622], ["O", 0.9461, 0.4551, 0.4856], ["O", 0.4944, 0.9363, 0.8805], ["O", 0.3621, 0.4472, 0.7247], ["N", 0.7167, 0.8312, 0.8198], ["O", 0.7308, 0.7013, 0.9031], ["N", 0.9442, 0.7426, 0.7666], ["O", 0.1376, 0.3304, 0.5789], ["O", 0.6967, 0.7262, 0.4721], ["Ga", 0.9355, 0.4477, 0.6813], ["O", 0.4541, 0.2331, 0.667], ["N", 0.0362, 0.9988, 0.4838], ["Ga", 0.5666, 0.757, 0.7128], ["Ga", 0.9474, 0.6671, 0.6283], ["Ga", 0.2488, 0.462, 0.8949], ["Ga", 0.4885, 0.5754, 0.5343], ["Ga", 0.8338, 0.31, 0.6165], ["O", 0.3513, 0.3327, 0.977], ["N", 0.176, 0.1327, 0.9673], ["O", 0.3956, 0.9945, 0.7783], ["O", 0.8528, 0.4646, 0.7319], ["Ga", 0.0641, 0.8014, 0.8071], ["O", 0.7704, 0.2794, 0.481], ["N", 0.9772, 0.4855, 0.806], ["O", 0.0018, 0.3219, 0.9566], ["O", 0.3621, 0.2176, 0.589], ["N", 0.3189, 0.6936, 0.6294], ["Ga", 0.3207, 0.8592, 0.6212], ["O", 0.0562, 0.7666, 0.9497], ["O", 0.707, 0.8403, 0.7276], ["Ga", 0.1627, 0.0727, 0.5081], ["O", 0.1327, 0.0658, 0.5645], ["Ga", 0.32, 0.8405, 0.5176], ["O", 0.5593, 0.6181, 0.5841], ["Ga", 0.571, 0.6549, 0.9076], ["N", 0.1933, 0.5998, 0.8678], ["O", 0.5733, 0.0234, 0.6818], ["O", 0.6836, 0.0456, 0.6016], ["O", 0.8665, 0.9802, 0.6702], ["O", 0.2232, 0.5118, 0.948], ["O", 0.5118, 0.4719, 0.6481], ["N", 0.4952, 0.6502, 0.8533], ["Ga", 0.4056, 0.3813, 0.6774], ["Ga", 0.0897, 0.3939, 0.7719], ["O", 0.3644, 0.3658, 0.4536], ["O", 0.1789, 0.9317, 0.6381], ["O", 0.426, 0.145, 0.9211], ["O", 0.6497, 0.0045, 0.968], ["O", 0.2808, 0.8034, 0.8913], ["O", 0.0617, 0.7603, 0.6083], ["N", 0.0941, 0.4012, 0.7144], ["Ga", 0.9787, 0.0868, 0.8037], ["Ga", 0.1945, 0.6771, 0.5908], ["Ga", 0.6093, 0.185, 0.6896], ["Ga", 0.2791, 0.2229, 0.9348], ["Ga", 0.2737, 0.7789, 0.7379], ["O", 0.7064, 0.1689, 0.9047], ["O", 0.2025, 0.2115, 0.4841], ["Ga", 0.8057, 0.671, 0.5322], ["O", 0.3841, 0.488, 0.5689], ["O", 0.0977, 0.6095, 0.4512], ["N", 0.0561, 0.2405, 0.8057], ["Ga", 0.6506, 0.9637, 0.851], ["Ga", 0.6729, 0.7241, 0.5992], ["O", 0.9029, 0.3999, 0.5726], ["O", 0.2373, 0.8342, 0.5677], ["Ga", 0.1545, 0.0174, 0.6863], ["O", 0.7956, 0.4624, 0.6472], ["O", 0.6948, 0.7962, 0.5473], ["N", 0.2442, 0.7874, 0.7987], ["N", 0.1296, 0.5759, 0.5526], ["Ga", 0.4792, 0.1372, 0.7902], ["O", 0.3533, 0.2384, 0.7963], ["O", 0.6637, 0.6412, 0.9919], ["Ga", 0.6573, 0.4761, 0.6721], ["O", 0.1424, 0.8796, 0.7213], ["O", 0.6341, 0.1274, 0.4536], ["O", 0.9189, 0.1689, 0.5974], ["O", 0.3416, 0.9292, 0.9684], ["Ga", 0.5919, 0.8088, 0.5038], ["O", 0.1986, 0.2932, 0.8909], ["Ga", 0.0322, 0.7568, 0.7157], ["O", 0.2223, 0.4135, 0.8042], ["Ga", 0.7808, 0.8481, 0.6761], ["Ga", 0.8303, 0.7895, 0.8669], ["O", 0.861, 0.8909, 0.449], ["O", 0.9448, 0.0762, 0.9405], ["O", 0.4522, 0.74, 0.5224], ["O", 0.7292, 0.2676, 0.5556], ["O", 0.8283, 0.8574, 0.9799], ["Ga", 0.4019, 0.0797, 0.5588], ["N", 0.037, 0.53, 0.6418], ["N", 0.6402, 0.8077, 0.6469], ["N", 0.5355, 0.7812, 0.9454], ["Ga", 0.62, 0.1993, 0.59], ["Ga", 0.4031, 0.8644, 0.9228], ["Ga", 0.0849, 0.2545, 0.6868], ["O", 0.9795, 0.5311, 0.9023], ["O", 0.1711, 0.6567, 0.714], ["Ga", 0.293, 0.3652, 0.5877], ["Ga", 0.5877, 0.534, 0.7542], ["N", 0.209, 0.7699, 0.4858], ["N", 0.419, 0.9937, 0.6108], ["O", 0.7783, 0.3, 0.8009], ["Ga", 0.5872, 0.1272, 0.9389], ["O", 0.8779, 0.007, 0.765], ["Ga", 0.4457, 0.0047, 0.7207], ["Ga", 0.8454, 0.0742, 0.8984], ["O", 0.5174, 0.9332, 0.4801], ["O", 0.5052, 0.4471, 0.7943], ["Ga", 0.5039, 0.4753, 0.8508]]}, "definitions": "The barrier for holes is the channel's valence edge less the insulator's, and that for electrons is the insulator's conduction edge less the channel's. By our own rule, the glass's valence edge passes over one filled level for every 20 anions, which in oxides usually puts it 0.2 to 0.7 eV under the highest, and with nitrogen can put it further. Its conduction edge passes over up to as many empty levels that are spread over fewer than ten atoms.", "run_times": ["r²SCAN and HSE06 on the channel's crystal in our DFT code (8 atoms): 44 s on 16 vCPUs (Intel Xeon).", "melt, quench and vibrations of the glass with PET-MAD, 6 runs (130 atoms): 6,587 to 6,992 s each on 4 vCPUs (AMD EPYC).", "r²SCAN relaxation of the glass in our DFT code, 6 runs (130 atoms): 190 to 612 s each on 16 vCPUs (AMD EPYC, Intel Xeon).", "levels of the glass in our DFT code, once with HSE06 and twice with dielectric-dependent PBE0, 6 runs (130 atoms): 542 to 1,882 s each on 16 vCPUs (AMD EPYC, Intel Xeon).", "melt and quench of the insulator on the channel with PET-MAD, 10 runs (261 atoms): 1,251 to 1,640 s each on 16 vCPUs (AMD EPYC).", "r²SCAN relaxation of the stack in our DFT code, 10 runs (261 atoms): 333 to 1,346 s each on 16 vCPUs (AMD EPYC, Intel Xeon)."]}